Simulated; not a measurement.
{"formula": "ZrCuZnSn", "space_group": "Pmmm", "property": "relaxed structure and formation energy", "method": {"name": "r²SCAN", "program": "dft", "known_error": "On alloys and other crystals with few anions or none in our tests, it missed measured formation enthalpies by 0.05 eV per atom and volumes by 1.5% on average. Its competing phases and elements may have used any of our builds. Put on one zero, their energies agreed within 0.13 meV per atom in nine of ten, but about one magnetic run in fifty ended in another state."}, "notes": ["A learned potential took the relaxation's first steps, and DFT finished it. No distortion of lower symmetry was looked for, except any that an order of spins or orbitals brings, so the crystal may be unstable against one.", "The values with spin–orbit coupling rest on a further run, with no atom moved. All the others leave it out.", "The hull is built from a list of measured and predicted phases of these elements, in the same method. Most of those were relaxed by a learned potential and then loosely by DFT, which in a few left the potential's cell as it was.", "In our tests the cohesive energies of 22 transition metals missed by 0.4 eV per atom on average, and a compound carries its elements' errors in proportion.", "The states at the Fermi level are averaged over about 0.1 eV.", "Our list of phases has no other structure of this formula, so none was compared.", "r²SCAN puts grey tin, the reference for Sn, about 0.1 eV per atom too far below white tin, the metal (against the real difference in Mehl et al., arXiv:2010.07168). So a metal's formation energy can be about 0.1 eV too high for each Sn atom, as our fit to measured intermetallics also finds, with a wide scatter. That changes its energy above the hull only where elemental Sn is a competing phase."], "values": {"formation_energy_eV_per_atom": -0.297, "energy_above_hull_meV_per_atom": 62, "cohesive_energy_eV_per_atom": 3.88, "band_gap_eV": 0.0, "states_at_fermi_level_per_eV_per_atom": 0.33, "unenhanced_sommerfeld_coefficient_mJ_per_K2_per_mol_of_atoms": 0.78, "density_g_per_cm3": 8.02, "volume_Å3_per_atom": 17.54, "magnetic_order": "none", "formation_energy_with_spin_orbit_eV_per_atom": -0.296, "band_gap_with_spin_orbit_eV": 0.0, "states_at_fermi_level_with_spin_orbit_per_eV_per_atom": 0.33, "dimensions_of_bonding": 3, "is_polar": false, "nearest_neighbours_Å": {"Cu–Sn": 2.91, "Zr–Zn": 2.91}, "neighbours": {"Zr": "4 Zn at 2.91 Å, 4 Sn at 2.92 Å and 4 Cu at 2.93 Å [cuboctahedron]", "Cu": "4 Sn at 2.91 Å, 4 Zn at 2.92 Å and 4 Zr at 2.93 Å [cuboctahedron]", "Zn": "4 Zr at 2.91 Å, 4 Cu at 2.92 Å and 4 Sn at 2.93 Å [cuboctahedron]", "Sn": "4 Cu at 2.91 Å, 4 Zr at 2.92 Å and 4 Zn at 2.93 Å [cuboctahedron]"}, "lowest_mixture_of_other_formulas": [{"formula": "Cu5Zn8", "space_group": "I-43m", "share_of_atoms": 0.406, "formation_energy_eV_per_atom": -0.126, "structure_is_from": "the Materials Project"}, {"formula": "ZrCuSn", "space_group": "Pnma", "share_of_atoms": 0.281, "formation_energy_eV_per_atom": -0.432, "structure_is_from": "the Materials Project"}, {"formula": "Zr5Sn4", "space_group": "P6_3/mcm", "share_of_atoms": 0.234, "formation_energy_eV_per_atom": -0.65, "structure_is_from": "the Materials Project"}, {"formula": "ZrSn2", "space_group": "Fddd", "share_of_atoms": 0.078, "formation_energy_eV_per_atom": -0.434, "structure_is_from": "the Materials Project"}], "energy_above_that_mixture_meV_per_atom": 62}, "structure": {"cell": {"a": 4.098, "b": 4.124, "c": 4.15}, "sites": [["Zr", "1a", 0, 0, 0], ["Cu", "1g", 0, 0.5, 0.5], ["Zn", "1f", 0.5, 0.5, 0], ["Sn", "1d", 0.5, 0, 0.5]], "relaxed_in": "r²SCAN", "before_relaxation": {"source": "a calculated one from the Alexandria database", "space_group": "Pmmm", "cell": {"a": 4.125, "b": 4.174, "c": 4.18}, "sites": [["Zr", "1a", 0, 0, 0], ["Cu", "1g", 0, 0.5, 0.5], ["Zn", "1f", 0.5, 0.5, 0], ["Sn", "1d", 0.5, 0, 0.5]]}}, "notes_on_the_results": {"notes": ["The formation energy is relative to ω-Zr (lower in r²SCAN than its usual form), fcc Cu, hcp Zn and grey Sn.", "No lower state came from starting with parallel or opposed spins."]}, "run_times": {"relaxation_and_ground_state": ["The learned potential PET-MAD, first guess at the structure, which DFT may not use (4 atoms): 8 s on 4 vCPUs (AMD EPYC).", "r²SCAN single point, 9 runs: from 7 s (4 atoms, 432 k-points, light settings) to 16 s (8 atoms, 216 k-points, spin-polarised, light settings) on 4 vCPUs (AMD EPYC), summing to 92 s.", "r²SCAN relaxation (4 atoms, 588 k-points, 5 steps): 11 s on 4 vCPUs (AMD EPYC).", "r²SCAN relaxation (4 atoms, 2,816 k-points, 4 steps): 13 s on 16 vCPUs (AMD EPYC).", "r²SCAN single point with band energies (4 atoms, 640 k-points, bands at 498 k-points): 11 s on 4 vCPUs (AMD EPYC).", "r²SCAN single point with density of states (4 atoms, 2,000 k-points): 24 s on 4 vCPUs (AMD EPYC).", "r²SCAN+SOC single point with density of states (4 atoms, 2,000 k-points): 27 s on 16 vCPUs (AMD EPYC).", "Together these used 20 vCPU-minutes."]}}